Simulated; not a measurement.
{"formula": "Y3InO6", "space_group": "R-3", "property": "point defect", "of": {"defect": "Ni on In's site", "site": ["In", "3a", 0, 0, 0]}, "method": {"name": "r²SCAN supercell at one k-point, searched from several starting structures in PBEsol, corrected for its size, and set against HSE06's band edges", "program": "VASP 6.6.1, with our DFT code for the band edges and the permittivity, and pydefect 0.10.1 for the correction", "known_error": "Twenty-nine levels of Ti to Cu, nearly all in tetrahedral semiconductors, were 0.2 eV from measured ones on average, but both in gaps of over 3.5 eV were 0.8 too high; formation energies were 0.5 eV off for Schottky and Frenkel pairs, nearly all in halides, and a like calculation of neutral oxygen vacancies was 0.8 eV off."}, "notes": ["Only the nearest neighbours are listed, so longer bonds may be left out.", "The remaining notes are on the crystal's structure and ground state.", "The gap in r²SCAN is typically 20 to 30% too narrow, by our tests."], "caution": "Some of these results are doubtful; see the notes after them.", "values": {"stable_charges": null, "transition_levels": null, "formation_energy_with_fermi_level_at_valence_band_top_eV": null, "formation_energy_with_fermi_level_in_mid_gap_eV": null}, "structure": {"cell": {"a": 9.52, "c": 11.063}, "sites": [["Y", "18f", 0.0407, 0.2665, 0.2065], ["In", "3a", 0, 0, 0], ["In", "3b", 0, 0, 0.5], ["O", "18f", 0.0267, 0.2136, 0.4028], ["O", "18f", 0.028, 0.1872, 0.8752]], "relaxed_in": "r²SCAN", "starting_structure": "a calculated one from the Alexandria database"}, "ground_state": {"method": "r²SCAN", "program": "our DFT code", "energy_above_hull_meV_per_atom": 9, "magnetic_order": "none"}, "notes_on_the_results": {"notes": ["Charges from +1 to −3 were calculated, in a supercell of 60 atoms whose images lie 9.5 Å apart. There, at one mean-value k-point, away from Γ, VASP relaxed 26 defect structures with PBEsol, and then, with r²SCAN, the best at each charge that the defect held. A relaxation stops, often at its first step in the second functional, once it is predicted to gain under 4 meV more in the first or 8 meV in the second, and that gain is counted. One that runs out of steps may have up to 50 meV left. The size correction (after Kumagai and Oba) uses a static permittivity of 10.5 to 12.1 by axis. Of two sites it is on the one that is lowest at a charge of −1, by 0.68 eV in PBEsol. Its other charges were started only there, and on another site its levels may differ.", "The band edges are HSE06's, by our DFT code, 5.2 eV apart. Aligned by the mean electrostatic potential, HSE06's valence-band top lies 0.73 eV below r²SCAN's, and its conduction-band bottom 0.24 eV above r²SCAN's, whose gap is 4.23 eV with the supercell's settings. Unless it is said below, a deep level stays put while those edges move, so its depth changes by that edge's shift.", "The defect's levels aren't settled, since at a charge of −3 a run didn't finish or didn't settle.", "The study goes on without counting those runs of the defect, so none of the numbers below is settled. As the Fermi level rises through the gap, the defect's charge goes from +1 to 0, then −1. (+1/0) lies 1.81 eV above the valence-band top and 3.39 eV below the conduction-band bottom. (0/−1) lies 2.22 eV above the valence-band top and 2.98 eV below the conduction-band bottom.", "At a charge of −1, with two unpaired electrons and 83% of the atoms' spin on one Ni, it has 6 O at 2.10 to 2.13 Å, where In had 6 O at 2.16 Å. At a charge of 0, with one unpaired electron and 75% of the atoms' spin on one Ni, it has 6 O at 1.94 to 2.15 Å, where In had 6 O at 2.16 Å. At a charge of +1, it has 6 O at 1.93 Å, where In had 6 O at 2.16 Å.", "Formation energy, not settled: 0.25 eV with the Fermi level in mid-gap (−1.18 eV at the valence-band top and −2.35 eV at the conduction-band bottom), under the conditions of growth that favour the defect most, with chemical potentials, counted from the elements at 0 K, of −1.29 eV for Ni and −2.98 eV for In, in equilibrium with solid In₂O₃ from the Materials Project, solid Y₂O₃ from the Materials Project and solid YNiO₃ from the Materials Project. Where the energy is below zero, the defect would form until it had moved the Fermi level. These energies put the crystal 9 meV per atom above its competing phases of other formulas, which is within the functional's error, so it is taken as level with them, which narrows the chemical potentials' range or fixes them.", "At a charge of 0 the defect can capture an electron from the conduction-band bottom, which frees 2.98 eV. Its luminescence isn't settled, since its levels aren't, so these numbers are only for information. The atoms then move, by 2.0 amu^½ Å in mass-weighted distance, and give 1.20 eV to phonons, so the emission peaks at 1.78 eV. Of that relaxation, 0.35 eV is the correction for the cell's size, mostly for the ions' polarisation beyond it. The motion and its forces are only those within the cell. By the forces that set off that motion, the phonons' mean energy is 65 meV, and so the Huang–Rhys factor is 18. That makes the band 0.66 eV wide at half its height in the cold, and 0.71 eV at 300 K. The two states' parabolas cross 0.66 eV up, which is the classical barrier to capture without light. Any error in HSE06's gap passes into these energies.", "At a charge of −3 at least one starting structure didn't settle, or rearranged the whole cell, and is left out. Where Ni has a partly filled d or f shell, its levels are less sure, since r²SCAN misplaces such a shell.", "The remaining notes are on the crystal's structure and ground state.", "Learned potentials relaxed some other structures of this formula and put them higher, and DFT didn't calculate them, so one may still be lower."]}, "run_times": {"this_property": ["Our DFT code, r²SCAN single point (20 atoms, 32 k-points): 5 s on 4 vCPUs (AMD EPYC 9R45).", "Our DFT code, HSE06 single point with band energies (20 atoms, 3×3×3 k-mesh, bands at 2 k-points): 82 s on 16 vCPUs (AMD EPYC).", "Our DFT code, r²SCAN single point with band energies (20 atoms, 81 k-points, bands at 4 k-points): 15 s on 4 vCPUs (Intel Xeon Platinum 8259CL).", "Our DFT code, r²SCAN DFPT Γ-point phonons, permittivity and Born charges with their ground state (20 atoms, 32 k-points, further k-points of its own for the field's response): 24 s on 16 vCPUs (AMD EPYC).", "pydefect, finite-size charge corrections, 26 runs: 2 to 4 s each on 4 vCPUs, summing to 57 s.", "Its runs, timed or not, include those on the perfect crystal, and any on an element, but not those behind its hull of competing phases."]}}